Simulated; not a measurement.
{"formula": "C20H24N8O6S6", "space_group": "P-1", "property": "electric field gradients and quadrupole couplings", "method": {"name": "r²SCAN+rVV10", "program": "dft", "known_error": "In our tests on 74 crystals, 83 quadrupole couplings of various elements lay typically 10% from the measured ones, and within 25% four times in five, though small ones can be far off."}, "notes": ["The gradients are for atoms at rest. Vzz is the tensor's principal value of largest size. A coupling is the size of eQVzz/h, for the isotope's tabulated quadrupole moment Q (Stone, IAEA, INDC(NDS)-0833, 2021). A site's number counts its element's sites in the structure's order.", "Our tests had no ²H, and no ¹⁴N in a molecule. Where water or a CH₃, NH₃ or NH₄ group turns, a measured coupling is an average, and can be far smaller."], "caution": "Some of these results are doubtful; see the notes after them.", "structure": {"cell": {"a": 6.271, "b": 7.111, "c": 15.048, "alpha": 90.41, "beta": 95.88, "gamma": 97.77}, "sites": [["C", "2i", 0.0431, 0.0372, 0.0406], ["C", "2i", 0.0538, 0.7013, 0.2413], ["C", "2i", 0.0783, 0.6401, 0.1561], ["C", "2i", 0.1019, 0.1919, 0.1977], ["C", "2i", 0.1045, 0.4222, 0.904], ["C", "2i", 0.1542, 0.3008, 0.7328], ["C", "2i", 0.3007, 0.1759, 0.1761], ["C", "2i", 0.3117, 0.4188, 0.878], ["C", "2i", 0.3363, 0.3599, 0.7921], ["C", "2i", 0.4486, 0.2506, 0.4096], ["H", "2i", 0.0672, 0.2546, 0.2594], ["H", "2i", 0.1947, 0.7507, 0.2877], ["H", "2i", 0.1935, 0.3727, 0.4427], ["H", "2i", 0.192, 0.0413, 0.407], ["H", "2i", 0.2363, 0.6402, 0.1334], ["H", "2i", 0.2525, 0.8219, 0.6009], ["H", "2i", 0.2585, 0.581, 0.5833], ["H", "2i", 0.4045, 0.527, 0.4066], ["H", "2i", 0.4496, 0.2239, 0.2177], ["H", "2i", 0.4467, 0.9646, 0.4113], ["H", "2i", 0.4519, 0.4665, 0.9251], ["H", "2i", 0.4952, 0.3596, 0.7702], ["O", "2i", 0.0626, 0.3321, 0.5623], ["O", "2i", 0.0966, 0.0165, 0.6193], ["O", "2i", 0.418, 0.2478, 0.616], ["N", "2i", 0.0943, 0.4899, 0.991], ["N", "2i", 0.3278, 0.3922, 0.4099], ["N", "2i", 0.3405, 0.7119, 0.599], ["N", "2i", 0.3565, 0.0725, 0.4146], ["S", "2i", 0.1151, 0.8954, 0.8785], ["S", "2i", 0.1848, 0.2188, 0.6247], ["S", "2i", 0.3211, 0.0679, 0.0743]], "relaxed_in": "r²SCAN+rVV10", "starting_structure": "a measured one from the Crystallography Open Database"}, "values": {"sites": {"C1": {"Vzz_1e21_V_per_m2": 2.54, "asymmetry": 0.29}, "C2": {"Vzz_1e21_V_per_m2": 2.81, "asymmetry": 0.18}, "C3": {"Vzz_1e21_V_per_m2": 3.04, "asymmetry": 0.14}, "C4": {"Vzz_1e21_V_per_m2": -2.16, "asymmetry": 0.25}, "C5": {"Vzz_1e21_V_per_m2": -2.49, "asymmetry": 0.84}, "C6": {"Vzz_1e21_V_per_m2": -2.05, "asymmetry": 0.24}, "C7": {"Vzz_1e21_V_per_m2": -2.03, "asymmetry": 0.36}, "C8": {"Vzz_1e21_V_per_m2": 3.14, "asymmetry": 0.06}, "C9": {"Vzz_1e21_V_per_m2": 2.91, "asymmetry": 0.18}, "C10": {"Vzz_1e21_V_per_m2": 2.91, "asymmetry": 0.08}, "H1": {"Vzz_1e21_V_per_m2": 2.92, "asymmetry": 0.08, "isotope": "2H", "quadrupole_coupling_size_MHz": 0.202, "highest_NQR_line_MHz": 0.156}, "H2": {"Vzz_1e21_V_per_m2": 2.84, "asymmetry": 0.08, "isotope": "2H", "quadrupole_coupling_size_MHz": 0.196, "highest_NQR_line_MHz": 0.151}, "H3": {"Vzz_1e21_V_per_m2": 3.42, "asymmetry": 0.18, "isotope": "2H", "quadrupole_coupling_size_MHz": 0.237, "highest_NQR_line_MHz": 0.188}, "H4": {"Vzz_1e21_V_per_m2": 3.05, "asymmetry": 0.22, "isotope": "2H", "quadrupole_coupling_size_MHz": 0.211, "highest_NQR_line_MHz": 0.17}, "H5": {"Vzz_1e21_V_per_m2": 2.92, "asymmetry": 0.05, "isotope": "2H", "quadrupole_coupling_size_MHz": 0.202, "highest_NQR_line_MHz": 0.154}, "H6": {"Vzz_1e21_V_per_m2": 3.11, "asymmetry": 0.22, "isotope": "2H", "quadrupole_coupling_size_MHz": 0.215, "highest_NQR_line_MHz": 0.173}, "H7": {"Vzz_1e21_V_per_m2": 3.34, "asymmetry": 0.18, "isotope": "2H", "quadrupole_coupling_size_MHz": 0.231, "highest_NQR_line_MHz": 0.184}, "H8": {"Vzz_1e21_V_per_m2": 3.21, "asymmetry": 0.19, "isotope": "2H", "quadrupole_coupling_size_MHz": 0.222, "highest_NQR_line_MHz": 0.177}, "H9": {"Vzz_1e21_V_per_m2": 2.91, "asymmetry": 0.09, "isotope": "2H", "quadrupole_coupling_size_MHz": 0.201, "highest_NQR_line_MHz": 0.155}, "H10": {"Vzz_1e21_V_per_m2": 3.2, "asymmetry": 0.2, "isotope": "2H", "quadrupole_coupling_size_MHz": 0.221, "highest_NQR_line_MHz": 0.177}, "H11": {"Vzz_1e21_V_per_m2": 2.81, "asymmetry": 0.06, "isotope": "2H", "quadrupole_coupling_size_MHz": 0.194, "highest_NQR_line_MHz": 0.149}, "H12": {"Vzz_1e21_V_per_m2": 2.91, "asymmetry": 0.06, "isotope": "2H", "quadrupole_coupling_size_MHz": 0.201, "highest_NQR_line_MHz": 0.154}, "O1": {"Vzz_1e21_V_per_m2": 12.0, "asymmetry": 0.03, "isotope": "17O", "quadrupole_coupling_size_MHz": 7.45, "highest_NQR_line_MHz": 2.23}, "O2": {"Vzz_1e21_V_per_m2": 12.5, "asymmetry": 0.08, "isotope": "17O", "quadrupole_coupling_size_MHz": 7.71, "highest_NQR_line_MHz": 2.31}, "O3": {"Vzz_1e21_V_per_m2": 12.5, "asymmetry": 0.07, "isotope": "17O", "quadrupole_coupling_size_MHz": 7.74, "highest_NQR_line_MHz": 2.32}, "N1": {"Vzz_1e21_V_per_m2": -10.4, "asymmetry": 0.27, "Vzz_axis": "at 59° to its shortest bond (to N)", "isotope": "14N", "quadrupole_coupling_size_MHz": 5.12, "highest_NQR_line_MHz": 4.18}, "N2": {"Vzz_1e21_V_per_m2": -8.0, "asymmetry": 0.39, "Vzz_axis": "at 80° to the line to its nearest atom, an H", "isotope": "14N", "quadrupole_coupling_size_MHz": 3.95, "highest_NQR_line_MHz": 3.35}, "N3": {"Vzz_1e21_V_per_m2": -7.66, "asymmetry": 0.41, "Vzz_axis": "at 83° to the line to its nearest atom, an H", "isotope": "14N", "quadrupole_coupling_size_MHz": 3.78, "highest_NQR_line_MHz": 3.23}, "N4": {"Vzz_1e21_V_per_m2": -7.37, "asymmetry": 0.45, "Vzz_axis": "at 85° to the line to its nearest atom, an H", "isotope": "14N", "quadrupole_coupling_size_MHz": 3.64, "highest_NQR_line_MHz": 3.14}, "S1": {"Vzz_1e21_V_per_m2": -20.3, "asymmetry": 0.98, "isotope": "33S", "quadrupole_coupling_size_MHz": 34.0, "highest_NQR_line_MHz": 19.5}, "S2": {"Vzz_1e21_V_per_m2": -1.92, "asymmetry": 0.39, "isotope": "33S", "quadrupole_coupling_size_MHz": 3.21, "highest_NQR_line_MHz": 1.65}, "S3": {"Vzz_1e21_V_per_m2": 19.8, "asymmetry": 0.98, "isotope": "33S", "quadrupole_coupling_size_MHz": 33.3, "highest_NQR_line_MHz": 19.1}}}, "ground_state": {"method": "r²SCAN+rVV10", "program": "dft", "energy_above_hull_meV_per_atom": 206, "magnetic_order": "none"}, "notes_on_the_results": {"notes": ["By Löwdin's projections, N1's p orbital along the axis of Vzz holds 1.55 electrons, and the two across it 1.07 each on average; N2's p orbital along the axis of Vzz holds 1.69 electrons, and the two across it 1.28 each on average; N3's p orbital along the axis of Vzz holds 1.68 electrons, and the two across it 1.29 each on average. These counts move charge from anions to cations, so they compare only between sites with like neighbours, and to about 0.03 electron. In our tests such counts followed large changes of a gradient, but not always those of about 10%.", "Where the asymmetry is near 1, Vzz's sign and axis say little.", "The remaining notes are on the crystal's structure and ground state.", "In r²SCAN+rVV10, a gap as narrow as this crystal's is often half the real one, or less."]}, "run_times": {"this_property": ["r²SCAN+rVV10 single point with electric field gradients (64 atoms, 60 k-points): 43 s on 16 vCPUs (Intel Xeon).", "r²SCAN+rVV10 single point (64 atoms, 60 k-points): 63 s on 16 vCPUs (Intel Xeon).", "Together these used 28 vCPU-minutes."]}}